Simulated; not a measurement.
{"material": "amorphous SiO₂/largely crystalline HfO₂ with an oxide layer of 75% Ca and 25% V", "family": "dipole layers between amorphous silica and largely crystalline hafnia", "design": {"dopant": "Ca", "codopant": "V", "share": 25}, "added_cations_1e14_per_cm2": {"Ca": 5.44, "V": 1.81}, "method": "Learned potentials made this structure. NEP89 quenched the two films, and PET-MAD relaxed them, and then, with every mass set to 25 u, melted the middle of the stack at 5000 K, held it at 3200 K for 4.5 ps, cooled it to 1400 K in 9 ps and then to 100 K, and relaxed it. r²SCAN at 500 eV (PAW, Γ point, dipole correction) then relaxed it for up to 12 steps, towards 0.12 eV/Å. Atoms tagged 0 stayed where the potentials put them, and those tagged 2 moved as one body. The undoped stacks' and crystalline oxides' values were calculated beforehand in the DFT code, with the same PAW files. A threshold shift is the vacuum step of a blank, which is the same stack with a layer of HfO₂, less this stack's.", "check_against_measurements": "This method missed its check: for six elements, differences between mean shifts were 0.32 V off, where 0.25 was allowed and predicting no change gives 0.44. That supports a large change's direction, and not its size. The other quantities are unchecked. No measured shift was compared for Ca. No measured shift was compared for V.", "limits": "There is no silicon channel, gate metal or fixed charge, and the layer was put at the interface by hand. The potentials have no explicit long-range electrostatics. PET-MAD's energies favour large dipoles more than r²SCAN's do, so it probably exaggerates differences between layers. The slab's free faces can set its gap. The melt's height is fixed by an assumed volume for each oxide, which the added thickness mostly repeats.", "note": "This is one small glass. Its step scatters from glass to glass by 0.6 to 1.2 V, depending on the layer, so only the mean of many is a prediction. A state's shares are as the DFT code divides it among the atoms, and another division would give other shares.", "zero_of_the_shifts": "The blank only adds HfO₂ to HfO₂, which should shift nothing, yet its vacuum step lies 0.26 ± 0.05 V from that of the stack with no layer, for an unknown cause. So the zero of these shifts is unsure by about that much, and those from the blank were mostly more negative than the measured ones.", "threshold_shift_of_all_cells_V": {"mean": -0.585, "standard_error": 0.078, "cells": 127, "mean_from_the_stack_with_no_layer": -0.326}, "r2SCAN": {"vacuum_step_hafnia_less_silica_eV": -0.51, "slab_gap_eV": 1.956, "highest_filled_state_shares": {"O": 0.96, "Si": 0.0, "Hf": 0.04, "Ca": 0.0, "V": 0.0}, "lowest_empty_state_shares": {"O": 0.24, "Si": 0.02, "Hf": 0.0, "Ca": 0.0, "V": 0.73}, "threshold_shift_V": -0.374, "largest_force_left_eV_per_angstrom": 0.386, "dopants": {"Ca": {"effective_coordination_number": 5.05, "oxygen_bond_angstrom": 2.361, "share_of_its_oxygens_on_Si": 0.38, "share_of_its_oxygens_on_Hf": 0.55}, "V": {"effective_coordination_number": 3.89, "oxygen_bond_angstrom": 1.733, "share_of_its_oxygens_on_Si": 0.33, "share_of_its_oxygens_on_Hf": 0.33}}, "Si_O_Si_bridges": 43, "oxygens_on_one_Si": 10, "O_O_bonds": 0}, "structure_from_the_learned_potentials": {"cell_angstrom": [10.5, 10.5, 29.0], "elements": "O Si O O O O Si O O O Si O O Si O O Si Si Si O O Si O O O Si Si O Si O O O Si O O Si Si O O Si O Si O Si O O O O Si Si O O Si O O Si O O Si O O O O O O O Si O O O Si O O O Hf O O O O O Hf O O Hf O O Hf O O O Hf O O O Hf O O O Hf O Hf O O O O O O O O O O O Hf O O Hf Hf Hf O O Hf O O Hf Hf Hf Hf Hf Hf Hf O O O Hf Hf Hf O O O O O O Hf O Ca Ca O O O O O Ca O Ca O O O V Ca O V O Ca", "tags": "0100100010110011011101001011001101001001100010000001001000010111011011111122122211121122122121122121112221121222221121222221212221111111211112121111111111111111111", "positions_angstrom": [[7.891, 5.193, 6.38], [9.273, 2.034, 10.708], [6.822, 0.282, 8.109], [1.609, 0.13, 8.06], [2.179, 1.141, 10.174], [0.536, 1.276, 5.938], [8.693, 3.921, 7.044], [8.406, 7.182, 8.081], [3.2, 6.709, 12.366], [0.491, 7.145, 7.973], [8.844, 4.837, 10.088], [7.869, 1.814, 9.902], [2.058, 3.404, 5.43], [9.74, 7.282, 9.02], [9.955, 5.98, 9.959], [6.947, 9.02, 10.123], [4.563, 2.6, 8.318], [2.808, 4.418, 14.721], [5.829, 3.945, 13.424], [9.591, 6.493, 12.46], [5.439, 8.671, 7.813], [9.871, 7.851, 11.712], [3.94, 5.146, 5.291], [1.858, 6.798, 5.7], [2.29, 5.972, 10.078], [4.308, 0.776, 5.99], [6.035, 5.981, 11.088], [1.005, 8.167, 11.733], [6.03, 9.64, 8.963], [7.02, 7.79, 5.907], [6.244, 9.864, 12.605], [4.0, 0.962, 12.058], [7.302, 1.797, 8.376], [9.629, 8.404, 10.132], [4.41, 7.724, 5.545], [0.564, 7.515, 6.377], [7.087, 8.783, 11.732], [9.622, 7.086, 5.749], [4.414, 2.258, 5.241], [3.777, 1.007, 10.45], [9.552, 1.309, 12.051], [1.221, 1.483, 8.862], [6.127, 2.892, 8.416], [3.434, 6.524, 6.027], [5.417, 4.817, 12.08], [3.928, 3.719, 7.364], [5.436, 10.142, 5.632], [4.317, 1.161, 7.581], [8.194, 6.815, 6.5], [3.628, 3.622, 5.775], [8.135, 2.38, 7.092], [6.138, 2.406, 12.901], [0.884, 2.815, 6.359], [3.536, 6.479, 7.637], [10.274, 1.697, 9.463], [1.424, 10.497, 6.438], [8.848, 4.271, 8.604], [2.868, 0.084, 5.702], [5.616, 8.594, 6.196], [9.357, 3.676, 11.103], [0.703, 9.109, 6.119], [3.178, 8.142, 9.978], [1.767, 4.35, 13.5], [4.805, 10.429, 9.796], [10.112, 3.799, 6.27], [4.119, 2.547, 9.881], [3.536, 6.704, 9.238], [1.507, 2.741, 7.875], [7.386, 5.372, 10.47], [8.636, 8.878, 12.308], [2.347, 7.372, 11.236], [4.955, 6.144, 9.873], [2.708, 9.17, 18.827], [1.17, 4.73, 18.095], [10.068, 0.587, 22.23], [8.32, 9.971, 21.943], [10.063, 0.507, 20.11], [6.568, 9.649, 23.754], [8.319, 7.247, 21.751], [8.316, 1.998, 21.743], [0.424, 3.274, 16.811], [9.51, 4.45, 15.785], [7.673, 0.384, 14.888], [4.817, 8.502, 23.332], [1.276, 2.136, 18.452], [6.84, 2.921, 16.326], [1.317, 8.503, 23.335], [1.316, 4.725, 21.945], [0.316, 9.86, 17.699], [4.817, 9.972, 21.94], [8.317, 3.248, 23.329], [6.597, 8.618, 19.02], [8.318, 4.722, 21.943], [4.82, 0.659, 17.979], [8.249, 1.498, 16.386], [3.068, 1.956, 23.699], [3.072, 7.207, 23.708], [4.939, 8.634, 16.485], [6.567, 5.836, 22.234], [3.113, 0.832, 20.167], [8.342, 3.764, 19.54], [0.969, 7.358, 16.907], [4.815, 4.724, 21.944], [6.564, 7.208, 23.702], [6.566, 1.956, 23.697], [3.699, 3.29, 19.086], [10.11, 4.505, 20.201], [4.814, 7.249, 21.748], [4.276, 6.928, 18.383], [4.815, 1.998, 21.743], [10.064, 1.955, 23.702], [1.317, 9.973, 21.942], [3.067, 0.587, 22.228], [1.314, 7.251, 21.753], [9.914, 8.868, 15.203], [8.308, 10.136, 19.506], [8.319, 8.501, 23.334], [4.68, 6.585, 16.407], [3.066, 9.649, 23.755], [1.314, 2.0, 21.745], [4.816, 3.248, 23.329], [10.069, 9.648, 23.758], [10.065, 7.206, 23.711], [1.585, 3.824, 19.736], [10.067, 5.838, 22.237], [1.367, 0.253, 19.17], [1.316, 3.251, 23.331], [6.569, 0.585, 22.227], [3.066, 5.839, 22.236], [7.907, 7.138, 19.118], [9.107, 2.715, 18.079], [6.62, 0.618, 20.149], [8.697, 7.667, 17.256], [7.551, 4.802, 16.204], [4.862, 5.021, 19.27], [4.916, 1.765, 19.666], [6.566, 4.397, 23.757], [6.556, 5.885, 20.123], [9.272, 8.404, 19.679], [7.996, 10.479, 17.607], [7.14, 4.503, 14.121], [10.066, 4.396, 23.759], [4.66, 9.148, 18.342], [3.065, 4.397, 23.759], [1.89, 7.066, 18.947], [7.264, 8.847, 15.873], [3.198, 5.857, 15.338], [5.217, 4.798, 17.278], [4.771, 0.803, 14.632], [10.112, 1.752, 15.676], [6.278, 3.348, 19.552], [9.881, 4.6, 13.437], [6.42, 7.308, 11.932], [3.071, 4.57, 11.691], [2.947, 5.414, 20.137], [2.319, 3.362, 15.876], [6.578, 6.549, 15.807], [10.25, 8.447, 16.791], [4.542, 2.528, 16.481], [4.378, 3.829, 14.239], [5.407, 0.837, 13.162], [8.092, 5.23, 18.193], [9.635, 0.152, 13.844]]}, "structure_after_r2SCAN": {"cell_angstrom": [10.5, 10.5, 29.0], "elements": "O Si O O O O Si O O O Si O O Si O O Si Si Si O O Si O O O Si Si O Si O O O Si O O Si Si O O Si O Si O Si O O O O Si Si O O Si O O Si O O Si O O O O O O O Si O O O Si O O O Hf O O O O O Hf O O Hf O O Hf O O O Hf O O O Hf O O O Hf O Hf O O O O O O O O O O O Hf O O Hf Hf Hf O O Hf O O Hf Hf Hf Hf Hf Hf Hf O O O Hf Hf Hf O O O O O O Hf O Ca Ca O O O O O Ca O Ca O O O V Ca O V O Ca", "tags": "0100100010110011011101001011001101001001100010000001001000010111011011111122122211121122122121122121112221121222221121222221212221111111211112121111111111111111111", "positions_angstrom": [[7.891, 5.193, 6.38], [9.264, 2.018, 10.688], [6.822, 0.282, 8.109], [1.609, 0.13, 8.06], [2.199, 1.163, 10.175], [0.536, 1.276, 5.938], [8.693, 3.921, 7.044], [8.406, 7.182, 8.081], [3.126, 6.475, 12.346], [0.491, 7.145, 7.973], [8.819, 4.82, 10.092], [7.861, 1.806, 9.897], [2.058, 3.404, 5.43], [9.74, 7.282, 9.02], [9.917, 5.979, 9.96], [6.894, 8.956, 10.128], [4.563, 2.6, 8.318], [2.479, 4.291, 14.54], [5.602, 3.878, 13.351], [9.391, 6.401, 12.399], [5.439, 8.671, 7.813], [9.775, 7.759, 11.694], [3.94, 5.146, 5.291], [1.858, 6.798, 5.7], [2.237, 5.872, 10.022], [4.308, 0.776, 5.99], [5.954, 5.838, 11.026], [0.928, 7.961, 11.773], [6.03, 9.64, 8.963], [7.02, 7.79, 5.907], [6.032, 9.569, 12.673], [4.137, 0.918, 12.062], [7.302, 1.797, 8.376], [9.632, 8.403, 10.13], [4.41, 7.724, 5.545], [0.564, 7.515, 6.377], [6.964, 8.645, 11.732], [9.622, 7.086, 5.749], [4.414, 2.258, 5.241], [3.816, 0.993, 10.5], [9.521, 1.284, 12.029], [1.221, 1.483, 8.862], [6.127, 2.892, 8.416], [3.434, 6.524, 6.027], [5.266, 4.67, 11.95], [3.928, 3.719, 7.364], [5.436, 10.142, 5.632], [4.317, 1.161, 7.581], [8.194, 6.815, 6.5], [3.628, 3.622, 5.775], [8.135, 2.38, 7.092], [6.038, 2.369, 12.934], [0.884, 2.815, 6.359], [3.536, 6.479, 7.637], [10.27, 1.691, 9.45], [1.424, 10.497, 6.438], [8.848, 4.271, 8.604], [2.868, 0.084, 5.702], [5.616, 8.594, 6.196], [9.352, 3.65, 11.082], [0.703, 9.109, 6.119], [3.133, 8.04, 10.048], [1.5, 4.205, 13.28], [4.788, 10.413, 9.751], [10.112, 3.799, 6.27], [4.122, 2.546, 9.878], [3.492, 6.641, 9.239], [1.507, 2.741, 7.875], [7.32, 5.241, 10.433], [8.531, 8.794, 12.268], [2.283, 7.205, 11.25], [4.923, 6.061, 9.789], [2.236, 9.028, 18.596], [0.726, 4.582, 17.935], [9.605, 0.408, 22.02], [7.857, 9.792, 21.733], [9.579, 0.371, 19.905], [6.105, 9.47, 23.545], [7.856, 7.068, 21.541], [7.852, 1.818, 21.534], [0.052, 3.136, 16.648], [9.145, 4.325, 15.71], [7.16, 0.474, 14.521], [4.354, 8.322, 23.122], [0.83, 1.981, 18.274], [6.458, 2.856, 16.153], [0.854, 8.324, 23.126], [0.853, 4.545, 21.736], [-0.222, 9.745, 17.544], [4.354, 9.793, 21.73], [7.854, 3.069, 23.12], [6.144, 8.478, 18.882], [7.855, 4.543, 21.733], [4.374, 0.519, 17.789], [7.828, 1.428, 16.225], [2.605, 1.777, 23.489], [2.609, 7.028, 23.498], [4.515, 8.516, 16.317], [6.104, 5.657, 22.024], [2.658, 0.681, 19.956], [7.896, 3.532, 19.412], [0.404, 7.249, 16.701], [4.352, 4.544, 21.734], [6.101, 7.029, 23.493], [6.103, 1.777, 23.487], [3.285, 3.141, 18.797], [9.674, 4.262, 20.032], [4.35, 7.069, 21.538], [3.807, 6.793, 18.195], [4.352, 1.818, 21.533], [9.601, 1.776, 23.492], [0.854, 9.794, 21.733], [2.604, 0.408, 22.018], [0.851, 7.071, 21.543], [9.249, 8.798, 15.112], [7.844, 10.001, 19.235], [7.856, 8.321, 23.124], [4.27, 6.477, 16.231], [2.603, 9.47, 23.546], [0.851, 1.821, 21.536], [4.353, 3.069, 23.119], [9.606, 9.468, 23.549], [9.602, 7.026, 23.502], [1.142, 3.657, 19.574], [9.604, 5.659, 22.027], [0.897, 0.095, 19.0], [0.852, 3.071, 23.122], [6.106, 0.406, 22.018], [2.603, 5.659, 22.026], [7.448, 6.986, 19.015], [8.633, 2.495, 17.914], [6.176, 0.476, 19.924], [8.144, 7.493, 17.099], [7.17, 4.758, 16.112], [4.413, 4.883, 19.08], [4.462, 1.623, 19.469], [6.103, 4.217, 23.547], [6.055, 5.76, 19.936], [8.835, 8.278, 19.46], [7.476, 10.324, 17.303], [6.885, 4.518, 14.035], [9.603, 4.216, 23.549], [4.215, 9.023, 18.164], [2.602, 4.217, 23.549], [1.439, 6.898, 18.696], [6.807, 8.696, 15.564], [2.753, 5.713, 15.238], [4.897, 4.722, 17.112], [4.58, 0.74, 14.638], [9.688, 1.617, 15.51], [5.826, 3.213, 19.392], [9.631, 4.505, 13.39], [6.354, 7.144, 11.878], [2.942, 4.332, 11.559], [2.487, 5.24, 19.93], [1.932, 3.223, 15.672], [6.158, 6.466, 15.624], [9.673, 8.329, 16.678], [4.144, 2.44, 16.359], [4.098, 3.782, 14.099], [5.558, 0.723, 13.368], [7.704, 5.066, 18.12], [9.405, 0.09, 13.761]]}, "run_times": ["melt and quench of 2 cells with the learned potential PET-MAD, 64 runs (163 atoms): 2,409 to 5,309 s each on 4 vCPUs (AMD EPYC, Intel Xeon).", "r²SCAN relaxation, 127 runs (163 atoms): 123 to 1,104 s each on 16 vCPUs (AMD EPYC, Intel Xeon).", "HSE06 single point, 4 runs (163 atoms): 705 to 958 s each on 16 vCPUs (AMD EPYC, Intel Xeon)."]}